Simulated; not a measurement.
{"film": "Mo", "face": "Mo(111)", "precursor": "MoCp(CO)2(NO)", "co_reactants": ["H2O"], "abbreviations": {"CpH": "cyclopentadiene, C5H6", "Cp": "cyclopentadienyl, C5H5"}, "about": "A calculated cycle of thermal atomic layer deposition (ALD), in growth on one face of the film itself, so it says nothing of nucleation on another material. Its values are calculated, and use a measurement only where they say so. The precursor and the process may never have been tried, and volatility wasn't calculated. * marks an adsorbed species, (g) a gas and (s) a solid. Formulas show which atoms are joined, and no multiple bonds.", "caveat": "In rev-vdW-DF2's tests of this slab with Cl, CO and an adatom, a finer k-mesh than the energies' moved an energy of adsorption by up to 0.03 eV (1.5%), a wider cell (where the site was the same) by 0.010 eV (0.6%), and more held layers by 0.06 eV (3.7%), where the percentages are of those energies' mean size.", "series": ["Thermal ALD on Mo(111) with H2O, in which the metal's precursor changes", "Thermal ALD on Mo(111) from MoCp(CO)2(NO), in which the co-reactant changes", "Thermal ALD from MoCp(CO)2(NO) and H2O, in which the film or its face changes"], "conditions": "MoCp(CO)2(NO) at 10 Pa for 2 s, then H2O at 100 Pa for 10 s, each followed by 5 s in vacuum.", "method": {"slab": "The slab was cut from the crystal at rev-vdW-DF2's lattice (a = 3.149 Å), and is 9.7 Å thick, with its lowest 50% of atoms held. In rev-vdW-DF2 its surface energy is 8% above that of the lowest face that was tried, (110).", "dft": "Plane-wave PAW DFT in our DFT code. Each adsorbed fragment and each step was calculated alone on a slab about 11 to 14 Å wide. Learned potentials proposed poses and paths, and rev-vdW-DF2 gave the structures and the adsorbates' harmonic vibrations. r²SCAN+rVV10, optB88-vdW and RPBE are single points on those. optB88-vdW is close kin to rev-vdW-DF2, so their agreement shows little. RPBE has no dispersion, and can leave a molecule unbound on those structures, which acts as a false barrier to its landing, so its kinetics means little for bulky precursors.", "network": "The steps were listed by rule: the loss of each ligand, the scissions of small fragments, chosen transfers of H and of ligands, and the ways to volatile products. A step outside that list may be faster. A metal complex or silane that any of our cycles doses is taken only in the pose in which it lands, even where a step makes it on the face. Some have a form that is lower by 0.2 to about 2 eV, so such a step can be far too slow. A larger ligand breaks down only by the one or two routes that a rough search with the learned potential PET-MAD found easiest, and takes H in one order. That choice matters: for one Ru precursor, adding other cycles' carbon fragments cut the growth 7 to 600 times, and the precursor's own deposition thousands of times.", "rates": "Harmonic transition-state theory, on the adsorbates' own modes less a saddle's lowest, with those under 50 cm⁻¹ raised to that, and ideal gases with their full entropy. There's no tunnelling, and equivalent paths count once. Diffusion and a molecule's landing in its adsorbed state are assumed to have no barrier. An atom joins or leaves a solid, with no barrier, as a bare adatom. On a flat face a lone one usually lies well above the solid, so the last ligand may leave more easily at a real step or island. A metal atom can also do so with one of the face's O, as at a kink, and in a further run with one halogen. Either can give etching, which may or may not be real. Where DFT's layers of a compound film's own elements, or of Al or Zn, gather into islands, atoms also pass straight between those and the solids, which can speed etching as well as growth, though a step's values are a lone adatom's. Other atoms first have to leave theirs.", "simulation": "Our own mean-field rate equations, with 15 sites a nm² and nothing fitted to measurements, ran from the clean face for up to 100 cycles. Residues can go on building up for thousands, so even a growth that isn't marked as still changing may later fall, or stop. By-products never return, one with a metal, Si or B but no C or H leaves no faster than its vapour pressure in that functional allows (where it isn't also a reactant, and the calculated solids and 100 Pa of O2 can make it up; RPBE's is often many powers of ten above the others', and can give false etching), and the face keeps its structure. In a cycle, residues stay on top and block the face, and a solid that their chemical potentials favour is only noted. The precursor was also run by itself, on the steps that all its cycles on this face share, and once more with its metal's carbides, nitrides, oxides and phosphides free to grow and one atomic layer of the film within reach. Any carbon of its own can also become graphite, with no barrier, in a third such run, and in no other. In those three its own O, and its N except on a nitride, are crowded as its other fragments are. No other solid has a surface of its own, so the model can miss the growth of an oxide that ends a real window. The cycles ended sooner only where they repeated exactly, or were very slow to integrate. Any others are marked as still changing if their deposit varied by over 5% plus 0.005 atoms a nm² in the last 30, unless they swing. A swing's mean can depend on the time steps. Bare foreign adatoms that are under 1e-20 a site name no solid, unless the face also holds islands of them, or bare carbon chains.", "crowding": "A fragment's binding weakens as in DFT's layers of it, or of one with the same two or more atoms other than H, and steeply beyond the densest, which a small cell can make too sharp for a large ligand. Any other, and NH3, is raised by the layer's spreading pressure times its van der Waals footprint, and if it's volatile by at most its binding. Any attraction in DFT's layers is left out, unless single atoms gather into islands. A gas with a calculated vapour pressure counts as volatile above 1e-4 Pa, a sharp switch that can itself start or stop the growth. Only this cycle's own layers lend their curves, so another cycle on this face may crowd the same fragment differently. A molecule that may lie on top of the layer takes almost no room, so one that evaporates slowly can pile up past a layer. A metal complex's saddle is raised as its reactants are, and any other by the mean of its two sides. There are no hydrogen bonds between unlike species, so NH3 and H2O are hindered too much. In 5678 of our rev-vdW-DF2 calculations of a fragment or a saddle in a layer of another, made after this rule was chosen, the mean rise was 0.52 eV, and 0.80 eV by this rule, whose mean error was 0.50 eV (77% of the rises' mean size). 40% of those layers were of O, CO, Cl or F, and 75% on pure metals. A full layer can jam, since a step's products need their whole size in it, which can give a false lack of growth. Growth can be very sensitive to those sizes: making one residue 7% smaller cut one cycle's a hundredfold, and giving fragments that differ only in H their own sizes, in place of one, moved some onsets by over 200 K, in several functionals alike. The model also assumes that H crowds only H, that bare metal atoms crowd only each other, that a co-reactant's own O, N, halogen, Si, B, Al or Zn species crowd only each other (but for O beside a halide or oxide precursor), and that all the rest crowd each other. In DFT's layers those groups do crowd each other. The assumption stands in for a real layer's defects and for reactions on top of it, so the groups' amounts can add up to more than a real face holds. One further run has a single group. Where a layer was calculated in two cells, and its lone fragment binds more strongly in the wider one than in the narrower, that gain is left out, as is any smaller repulsion."}, "checks_against_measurements": ["This model missed our pass mark against published processes (70% of each outcome right, and temperatures within 50 K, better than guessing their median and 75% in order). So did an earlier version, whose cases guided its changes. It ran at its own doses, on flat faces, and is fitted to no case, but wasn't built blind to any. Growth counted, self-limited or not, at any temperature that the paper tried, unless one foreign solid stayed favoured. The figures are rev-vdW-DF2's. Its new cases are too few for a pass. Of 6 processes that grew the metal, it grew it in 3, but all of those are just old cases with one more dose. In 6 that grew an oxide or a nitride, it grew no metal, but nothing else either. For 7 precursors, its temperatures of decomposition were a mean 219 K from the published ones (42% of the absolute temperature; +162 K with its sign), or 120 K (23%; +40 K) if their carbon can become graphite, against 85 K for guessing their median. Many of the published ones are only upper bounds, and one is disputed. On the old cases, which are no test of the changes, it grew the metal in 19 of the 24 that did (RPBE in 4, and rev-vdW-DF2 in 2 if every adsorbate crowds every other), and wrongly in 3 of the 11 that didn't. It was off by 78 K (16%; +58 K) in 18 lowest reported temperatures of growth, against 47 K for guessing, and by 267 K (50%; +255 K) in 8 of decomposition, or 126 K (24%; +37 K) with graphite, against 86 K. Temperatures outside 50 to 650 °C count as those ends, and without graphite 9 of the 15 precursors didn't decompose below 650 °C. Most of the processes that grew the metal burn the ligands of Ru, Rh or Ir, and none confirms the model's growth from a chloride, or of a silicide or an aluminide.", "The model also missed our pass mark on published processes for Co, Cu, Ni, Pt, W and four nitrides, with no silicide or aluminide among them. They were listed beforehand, but the model was then changed after runs on closely related cycles, and a few weren't calculated. In rev-vdW-DF2 it grew the metal in 13 of 15 that did (7 if every adsorbate crowds every other, and 4 in RPBE), though two of those were only a Cu precursor's own decomposition. The count stayed at 13 until more of nitrogen's steps were added, which made it 14, but that came after these results had been seen, so the gain is no test. It grew the metal in just 2 of 12 more that had been set aside as poorer tests. It grew a conducting nitride in 2 of 10 that did, and only from 450 °C. Of 28 that gave an oxide, another nitride or nothing, it wrongly grew the conductor in 11 (4 with that crowding), and nothing in 14. With O₂ or O₃ as the only co-reactant, all 12 processes of Co, Cu, Ni and W really gave oxides, but it gave the metal in 7. It was off by a mean 122 K (23% of the absolute temperature; +89 K with its sign) in 11 lowest reported temperatures of growth, most of all on the nitrides, against 79 K for guessing their median. In 11 temperatures of decomposition, many only bounds and none on Cu or Ni, it was off by 264 K (51%; +264 K), or 135 K (26%; +84 K) with graphite, against 66 K. Those figures count as 650 °C the 2 that didn't grow below that, and the 7 that didn't decompose (1 with graphite).", "Against the tabulated enthalpies of 26 whole reactions of 12 precursors (halides, carbonyls and RuO₄), for each molecule of precursor, the mean absolute error was 1.57 eV (47% of the mean size) in rev-vdW-DF2, 1.59 (47%) in r²SCAN+rVV10, 1.94 (57%) in optB88-vdW and 1.76 (52%) in RPBE. Every one was too far uphill in every method, so the methods' spread doesn't show this error. VASP repeated three of them in all but RPBE, and was a further 0.05 to 0.36 eV uphill (2% to 13% of the error). In rev-vdW-DF2, 93 differences between them of over 0.3 eV (5.1 on average) were 15% off, and 95% had the right sign. So rev-vdW-DF2 missed our pass mark (0.5 eV and 15%). For 3 that burn two precursors' ligands, the mean absolute error was 5.53 eV (8.9% of the mean size) in rev-vdW-DF2, 4.46 (7.1%) in r²SCAN+rVV10, 5.67 (9.1%) in optB88-vdW and 4.88 (7.8%) in RPBE. So rev-vdW-DF2 missed our pass mark (the same).", "Against 15 barriers of small molecules on Ru, Rh, Ir and NiAl, derived from measurements (three are those of functionals that match molecular beams, one of them RPBE), the mean absolute error was 0.41 eV (46% of the mean size) in rev-vdW-DF2, 0.50 (55%) in r²SCAN+rVV10, 0.35 (39%) in optB88-vdW and 0.16 (18%) in RPBE. On average rev-vdW-DF2 put the 7 from the gas 0.56 eV (77%) too low, the 5 splittings on the surface 0.29 eV (31%) too low and the 3 recombinations 0.28 eV (22%) too high. In rev-vdW-DF2, 29 differences between them of over 0.2 eV (0.87 on average) were 58% off, and 86% had the right sign. So rev-vdW-DF2 missed our pass mark (0.2 eV and 25%, with differences under 50% off and 85% right in sign). RPBE met it. Trends between faces are barely tested. No measured case had a halogen, a precursor or a large ligand, or was on Mo or a silicide.", "Against 9 binding energies of H, O and small molecules on Ru, Rh and Ir, derived from measurements, the mean absolute error was 0.33 eV (29% of the mean size) in rev-vdW-DF2, 0.49 (43%) in r²SCAN+rVV10, 0.33 (29%) in optB88-vdW and 0.29 (25%) in RPBE. In rev-vdW-DF2, all of them were too strong. RPBE's error is mostly that of NH₃ and two alkanes, which it binds too weakly or not at all. In rev-vdW-DF2, 7 differences between them of over 0.2 eV (0.61 on average) were 25% off, and 100% had the right sign. So rev-vdW-DF2 missed our pass mark (0.2 eV and 25%, with differences under 50% off and 85% right in sign). Trends between faces are barely tested. No measured case had a halogen, a precursor or a large ligand, or was on Mo or a compound."], "this_network": {"fragments": 76, "steps": {"with a saddle": 107, "with no saddle on their lowest proposed path": 1, "with an estimated top": 4, "dropped, since a fragment of theirs falls apart by itself": 1}, "layers": 18}, "how_steps_are_given": "Each functional's list is the reaction energy and the barrier (electronic, in eV), and log10 of the rate constant per second at 200, 300 and 400 °C. All are for the bare face, and count from reactants that lie apart, so crowding changes them. A rate is the constant times each reactant's coverage, and a landing's is for one site at its dose's pressure. The bonds and the prefactor are rev-vdW-DF2's, and the prefactor goes with the electronic barrier at 300 °C. The lists of fastest steps rank only scissions, chosen transfers and desorption, and not additions or most other reverse steps, which may be faster.", "cycle": {"simulation": "rev-vdW-DF2's at 375 °C", "outcome": "self-limited growth", "its last cycle's balance for each Mo atom, to two figures, without traces but with side reactions, which an endless supply of gas can make huge": "MoCp(CO)2(NO)(g) + 6.8 H2O(g) → Mo(s) + 3.1 CO2(g) + 0.19 HCN(g) + 3.7 CO(g) + 9.2 H2(g) + 0.4 N2(g)", "route": "One closed route along that cycle's net flows, for one unit of Mo. Others run beside it, so its net reaction needn't be the balance.", "net": {"reaction": "MoCp(CO)2(NO)(g) + 4 H2O(g) → Mo(s) + 7 CO(g) + 13/2 H2(g) + 1/2 N2(g)", "electronic energy, and free energy at 200, 300 and 400 °C with each gas at 1 bar, in eV": {"rev-vdW-DF2": [8.33, 0.9, -0.32, -1.55], "r²SCAN+rVV10": [9.05, 1.62, 0.4, -0.83], "optB88-vdW": [7.77, 0.35, -0.87, -2.1], "RPBE": [7.34, -0.09, -1.31, -2.54]}, "agreement": "The functionals disagree on the sign at 300 °C, where they differ by up to 1.71 eV, or 236% of its mean size.", "by_other_methods": {"about": "Enthalpy at 298 K, partly from measurement. The gases and the solid's free atoms are in each method, in Gaussians, with rev-vdW-DF2's vibrations. The atoms condense by their elements' measured enthalpies of sublimation (CRC Handbook, 2000), and a compound forms from its elements in rev-vdW-DF2. It has no spin–orbit coupling, whose lowering of a heavy atom would put deposition further downhill. No rate or simulation uses it. Against the tabulated enthalpies of 12 reductions of gaseous halides and oxides by H₂, the mean absolute error was 0.46 eV (20% of the mean size) in ωB97M-V, 0.55 (23%) in ωB97M(2) and 0.35 (15%) in CCSD(T). So ωB97M-V missed our pass mark (0.5 eV and 15%). On the 26 reactions by which the slabs' methods were checked, the mean absolute error was 0.72 eV (21% of the mean size) in ωB97M-V, 0.85 (25%) in ωB97M(2) and 0.32 (9.4%) in CCSD(T). On the 3 that burn ligands, the mean absolute error was 1.68 eV (2.7% of the mean size) in ωB97M-V, 1.68 (2.7%) in ωB97M(2) and 0.32 (2.1%) in CCSD(T) (on the 1 that gave a value). No scored case had Rh or Ir.", "enthalpy_at_25_°C_eV": {"CCSD(T)": 4.13, "ωB97M-V": 3.7, "ωB97M(2)": 4.63}}}, "doses": [{"dose": "MoCp(CO)2(NO)", "sum": "MoCp(CO)2(NO)(g) + 4 O* → Mo(s) + 7 CO(g) + 5/2 H2(g) + 1/2 N2(g)", "steps": [{"step": "MoCp(CO)2(NO)(g) → MoCp(CO)2(NO)*", "rev-vdW-DF2": [-5.49, 0.0, 3.7, 3.7, 3.6], "r²SCAN+rVV10": [-6.23, 0.0, 3.7, 3.7, 3.6], "optB88-vdW": [-5.32, 0.0, 3.7, 3.7, 3.6], "RPBE": [-2.65, 0.0, 3.7, 3.7, 3.6]}, {"step": "MoCp(CO)2(NO)* → MoCp(CO)(NO)* + CO*", "rev-vdW-DF2": [-0.3, 0.13, 11.9, 12.2, 12.3], "r²SCAN+rVV10": [-0.21, 0.14, 11.8, 12.0, 12.2], "optB88-vdW": [-0.26, 0.12, 12.0, 12.3, 12.4], "RPBE": [-0.59, 0.08, 12.5, 12.6, 12.7], "bonds_at_the_saddle": "Mo–C 2.63 Å", "log10_prefactor": 13.3}, {"step": "MoCp(CO)(NO)* → MoCp(NO)* + CO*", "note": "In DFT further bonds parted beyond its top.", "rev-vdW-DF2": [0.17, 0.17, 12.2, 12.2, 12.3], "r²SCAN+rVV10": [0.11, 0.11, 12.9, 12.8, 12.7], "optB88-vdW": [0.23, 0.26, 10.8, 11.1, 11.3], "RPBE": [0.29, 0.55, 7.7, 8.5, 9.1], "bonds_at_the_saddle": "Mo–C 2.60 Å", "log10_prefactor": 13.7}, {"step": "MoCp(NO)* → Mo(Cp)* + NO*", "note": "Its top isn't a converged saddle, but is held where a learned potential's was.", "rev-vdW-DF2": [-0.72, 0.23, 10.3, 10.6, 10.8], "r²SCAN+rVV10": [-0.69, 0.35, 9.0, 9.6, 9.9], "optB88-vdW": [-0.7, 0.33, 9.3, 9.8, 10.1], "RPBE": [-0.93, 0.37, 8.9, 9.4, 9.8], "log10_prefactor": 12.6}, {"step": "Mo(Cp)* → Mo(cyclo[CCHCHCHCH])* + H*", "rev-vdW-DF2": [0.25, 1.21, 1.3, 3.3, 4.7], "r²SCAN+rVV10": [0.19, 1.29, 0.4, 2.6, 4.1], "optB88-vdW": [0.32, 1.26, 0.8, 2.8, 4.3], "RPBE": [0.67, 1.32, 0.1, 2.3, 3.9], "bonds_at_the_saddle": "C–H 1.67 Å", "log10_prefactor": 14.0}, {"step": "Mo(cyclo[CCHCHCHCH])* → Mo* + cyclo[CCHCHCHCH]*", "rev-vdW-DF2": [0.21, 0.76, 4.9, 6.3, 7.2], "r²SCAN+rVV10": [0.27, 0.83, 4.1, 5.6, 6.7], "optB88-vdW": [0.18, 0.75, 5.0, 6.3, 7.3], "RPBE": [0.13, 0.78, 4.6, 6.0, 7.0], "bonds_at_the_saddle": "Mo–C 2.76 Å", "log10_prefactor": 12.9}, {"step": "cyclo[CCHCHCHCH]* → cyclo[CCCHCHCH]* + H*", "rev-vdW-DF2": [-0.74, 0.36, 10.8, 11.1, 11.4], "r²SCAN+rVV10": [-0.84, 0.35, 10.9, 11.2, 11.5], "optB88-vdW": [-0.61, 0.53, 8.9, 9.6, 10.1], "RPBE": [-0.52, 0.62, 8.0, 8.9, 9.5], "bonds_at_the_saddle": "C–H 1.45 Å", "log10_prefactor": 14.3}, {"step": "cyclo[CCCHCHCH]* → CHCHCHCC*", "rev-vdW-DF2": [-0.28, 0.9, 4.4, 6.0, 7.1], "r²SCAN+rVV10": [-0.32, 0.9, 4.4, 6.0, 7.1], "optB88-vdW": [-0.26, 0.94, 3.9, 5.6, 6.8], "RPBE": [-0.19, 0.99, 3.4, 5.2, 6.4], "bonds_at_the_saddle": "C–C 1.89 Å", "log10_prefactor": 13.9}, {"step": "CHCHCHCC* → CCHCHCC* + H*", "rev-vdW-DF2": [-0.03, 0.69, 7.7, 8.7, 9.4], "r²SCAN+rVV10": [-0.03, 0.73, 7.2, 8.3, 9.1], "optB88-vdW": [0.03, 0.77, 6.8, 8.0, 8.8], "RPBE": [0.04, 0.73, 7.3, 8.3, 9.1], "bonds_at_the_saddle": "C–H 1.63 Å", "log10_prefactor": 14.8}, {"step": "CCHCHCC* → CHCC* + CHC*", "rev-vdW-DF2": [-0.33, 1.19, 2.0, 4.1, 5.5], "r²SCAN+rVV10": [-0.54, 1.13, 2.6, 4.6, 6.0], "optB88-vdW": [-0.25, 1.29, 0.9, 3.1, 4.7], "RPBE": [-0.26, 1.32, 0.6, 2.9, 4.5], "bonds_at_the_saddle": "C–C 1.85 Å", "log10_prefactor": 14.5}, {"step": "CHCC* → CCC* + H*", "rev-vdW-DF2": [0.58, 1.24, 0.6, 2.7, 4.2], "r²SCAN+rVV10": [0.55, 1.25, 0.6, 2.7, 4.2], "optB88-vdW": [0.56, 1.3, -0.1, 2.2, 3.7], "RPBE": [0.61, 1.38, -0.8, 1.5, 3.2], "bonds_at_the_saddle": "C–H 1.56 Å", "log10_prefactor": 13.6}, {"step": "CCC* → C2* + C*", "rev-vdW-DF2": [-1.1, 0.71, 5.5, 6.8, 7.7], "r²SCAN+rVV10": [-1.14, 0.76, 5.0, 6.4, 7.4], "optB88-vdW": [-1.02, 0.68, 5.9, 7.1, 8.0], "RPBE": [-1.04, 0.64, 6.3, 7.4, 8.2], "bonds_at_the_saddle": "C–C 1.97 Å", "log10_prefactor": 13.1}, {"step": "CHC* → C2* + H*", "rev-vdW-DF2": [-0.3, 0.45, 9.4, 10.1, 10.6], "r²SCAN+rVV10": [-0.37, 0.44, 9.4, 10.1, 10.6], "optB88-vdW": [-0.32, 0.48, 9.1, 9.8, 10.3], "RPBE": [-0.32, 0.45, 9.3, 10.0, 10.5], "bonds_at_the_saddle": "C–H 1.50 Å", "log10_prefactor": 14.0}, {"step": "NO* → N* + O*", "rev-vdW-DF2": [-2.73, 0.11, 12.0, 12.2, 12.3], "r²SCAN+rVV10": [-2.89, 0.16, 11.5, 11.7, 11.9], "optB88-vdW": [-2.76, 0.09, 12.2, 12.4, 12.5], "RPBE": [-2.48, 0.09, 12.1, 12.3, 12.4], "bonds_at_the_saddle": "N–O 1.64 Å", "log10_prefactor": 13.1}, {"step": "C2* + O* → CCO*", "times": "2", "rev-vdW-DF2": [1.1, 1.76, -5.7, -2.5, -0.2], "r²SCAN+rVV10": [1.18, 1.82, -6.4, -3.0, -0.7], "optB88-vdW": [1.12, 1.76, -5.7, -2.5, -0.2], "RPBE": [0.87, 1.62, -4.3, -1.2, 0.9], "bonds_at_the_saddle": "C–O 1.70 Å", "log10_prefactor": 13.0}, {"step": "CCO* → CO* + C*", "times": "2", "rev-vdW-DF2": [0.58, 0.72, 5.8, 7.1, 8.0], "r²SCAN+rVV10": [0.63, 0.75, 5.5, 6.9, 7.8], "optB88-vdW": [0.54, 0.69, 6.2, 7.4, 8.3], "RPBE": [0.52, 0.65, 6.6, 7.7, 8.6], "bonds_at_the_saddle": "C–C 2.15 Å", "log10_prefactor": 13.5}, {"step": "C* + O* → CO*", "times": "3", "rev-vdW-DF2": [0.9, 1.55, -2.9, -0.1, 1.9], "r²SCAN+rVV10": [0.99, 1.65, -4.0, -1.0, 1.2], "optB88-vdW": [0.9, 1.55, -3.0, -0.1, 1.9], "RPBE": [0.62, 1.44, -1.8, 0.8, 2.7], "bonds_at_the_saddle": "C–O 1.76 Å", "log10_prefactor": 13.5}, {"step": "CO* → CO(g)", "times": "7", "rev-vdW-DF2": [2.03, 2.03, -5.0, -1.3, 1.3], "r²SCAN+rVV10": [2.18, 2.18, -6.6, -2.6, 0.1], "optB88-vdW": [1.92, 1.92, -3.8, -0.3, 2.1], "RPBE": [1.42, 1.42, 1.5, 4.0, 5.8], "log10_prefactor": 16.6}, {"step": "2 H* → H2*", "times": "5/2", "rev-vdW-DF2": [0.9, 1.0, 2.9, 4.7, 6.0], "r²SCAN+rVV10": [1.05, 1.12, 1.6, 3.7, 5.1], "optB88-vdW": [0.91, 1.03, 2.6, 4.5, 5.8], "RPBE": [0.9, 1.0, 2.9, 4.7, 6.0], "bonds_at_the_saddle": "H–H 1.21 Å", "log10_prefactor": 13.5}, {"step": "H2* → H2(g)", "times": "5/2", "rev-vdW-DF2": [0.22, 0.22, 12.4, 12.7, 12.9], "r²SCAN+rVV10": [0.3, 0.3, 11.6, 12.0, 12.3], "optB88-vdW": [0.19, 0.19, 12.8, 13.0, 13.1], "RPBE": [0.03, 0.03, 13.0, 13.1, 13.1], "log10_prefactor": 14.7}, {"step": "2 N* → N2*", "times": "1/2", "rev-vdW-DF2": [1.75, 1.91, -6.9, -3.4, -0.9], "r²SCAN+rVV10": [1.78, 1.98, -7.8, -4.1, -1.5], "optB88-vdW": [1.78, 1.94, -7.2, -3.7, -1.1], "RPBE": [1.71, 1.89, -6.8, -3.3, -0.8], "bonds_at_the_saddle": "N–N 1.68 Å", "log10_prefactor": 13.3}, {"step": "N2* → N2(g)", "times": "1/2", "rev-vdW-DF2": [1.41, 1.41, 1.6, 4.1, 5.9], "r²SCAN+rVV10": [1.54, 1.54, 0.1, 2.9, 4.9], "optB88-vdW": [1.26, 1.26, 3.2, 5.4, 7.0], "RPBE": [0.43, 0.43, 12.0, 12.7, 13.1], "log10_prefactor": 16.5}, {"step": "Mo* → Mo(s)", "reaction_energy_eV": {"rev-vdW-DF2": -0.21, "r²SCAN+rVV10": -0.24, "optB88-vdW": -0.19, "RPBE": -0.17}}]}, {"dose": "H2O", "sum": "4 H2O(g) → 4 H2(g) + 4 O*", "steps": [{"step": "H2O(g) → H2O*", "times": "4", "rev-vdW-DF2": [-0.77, 0.0, 5.3, 5.2, 5.2], "r²SCAN+rVV10": [-0.89, 0.0, 5.3, 5.2, 5.2], "optB88-vdW": [-0.77, 0.0, 5.3, 5.2, 5.2], "RPBE": [-0.41, 0.0, 5.3, 5.2, 5.2]}, {"step": "H2* → H2(g)", "times": "4", "values": "as above"}, {"step": "H2O* + O* → 2 OH*", "times": "4", "rev-vdW-DF2": [-0.44, 0.0, 13.0, 13.1, 13.1], "r²SCAN+rVV10": [-0.56, 0.0, 13.0, 13.1, 13.1], "optB88-vdW": [-0.51, 0.0, 13.0, 13.1, 13.1], "RPBE": [-0.54, 0.0, 13.0, 13.1, 13.1], "bonds_at_the_saddle": "O–H 1.13 Å, H–O 1.32 Å", "log10_prefactor": 13.1}, {"step": "OH* → H* + O*", "times": "8", "rev-vdW-DF2": [-0.62, 0.87, 5.6, 7.0, 7.9], "r²SCAN+rVV10": [-0.64, 0.98, 4.5, 6.0, 7.1], "optB88-vdW": [-0.6, 0.94, 4.9, 6.4, 7.4], "RPBE": [-0.4, 1.01, 4.2, 5.7, 6.9], "bonds_at_the_saddle": "O–H 1.35 Å", "log10_prefactor": 14.6}, {"step": "2 H* → H2*", "times": "4", "values": "as above"}]}]}, "competing_reactions": {"fastest_steps_of_each_reactant_and_ligand": {"MoCp(CO)2(NO)*": [{"step": "MoCp(CO)2(NO)* → MoCp(CO)2* + NO*", "rev-vdW-DF2": [-0.22, 0.07, 12.1, 12.3, 12.3], "r²SCAN+rVV10": [-0.18, 0.16, 11.2, 11.5, 11.7], "optB88-vdW": [-0.05, 0.06, 12.3, 12.4, 12.4], "RPBE": [-0.01, 0.0, 13.0, 13.0, 13.0], "bonds_at_the_saddle": "Mo–N 2.66 Å", "log10_prefactor": 12.9}, {"step": "MoCp(CO)2(NO)* → MoCp(CO)(NO)* + CO*", "values": "as above"}, {"step": "MoCp(CO)2(NO)* → Mo(CO)2(NO)* + (Cp)*", "rev-vdW-DF2": [-0.18, 0.75, 6.4, 7.7, 8.6], "r²SCAN+rVV10": [-0.22, 0.84, 5.5, 6.9, 8.0], "optB88-vdW": [-0.19, 0.71, 6.8, 8.0, 8.9], "RPBE": [-0.38, 0.65, 7.5, 8.6, 9.4], "bonds_at_the_saddle": "Mo–C 3.21 Å", "log10_prefactor": 14.3}, {"step": "MoCp(CO)2(NO)* → MoCp(CO)2(NO)(g)", "rev-vdW-DF2": [5.49, 5.49, -38.6, -28.3, -21.1], "r²SCAN+rVV10": [6.23, 6.23, -46.5, -34.8, -26.7], "optB88-vdW": [5.32, 5.32, -36.8, -26.8, -19.8], "RPBE": [2.65, 2.65, -8.4, -3.4, 0.1], "log10_prefactor": 19.9}], "H2O*": [{"step": "H2O* + O* → 2 OH*", "values": "as above"}, {"step": "H2O* → OH* + H*", "rev-vdW-DF2": [-1.06, 0.47, 9.2, 9.8, 10.2], "r²SCAN+rVV10": [-1.2, 0.54, 8.5, 9.2, 9.7], "optB88-vdW": [-1.12, 0.47, 9.2, 9.8, 10.2], "RPBE": [-0.94, 0.56, 8.2, 8.9, 9.5], "bonds_at_the_saddle": "O–H 1.32 Å", "log10_prefactor": 13.9}, {"step": "H2O* → H2O(g)", "rev-vdW-DF2": [0.77, 0.77, 7.4, 8.6, 9.5], "r²SCAN+rVV10": [0.89, 0.89, 6.1, 7.6, 8.6], "optB88-vdW": [0.77, 0.77, 7.4, 8.7, 9.5], "RPBE": [0.41, 0.41, 11.2, 11.8, 12.2], "log10_prefactor": 15.4}], "(Cp)*": [{"step": "(Cp)* → cyclo[CCHCHCHCH]* + H*", "rev-vdW-DF2": [-0.03, 0.94, 4.0, 5.5, 6.6], "r²SCAN+rVV10": [-0.14, 0.99, 3.5, 5.1, 6.2], "optB88-vdW": [0.03, 1.03, 3.1, 4.8, 5.9], "RPBE": [0.1, 1.05, 2.9, 4.6, 5.8], "bonds_at_the_saddle": "C–H 1.58 Å", "log10_prefactor": 13.8}], "CO*": [{"step": "CO* → C* + O*", "rev-vdW-DF2": [-0.9, 0.64, 6.4, 7.5, 8.3], "r²SCAN+rVV10": [-0.99, 0.66, 6.3, 7.4, 8.2], "optB88-vdW": [-0.9, 0.64, 6.4, 7.5, 8.3], "RPBE": [-0.62, 0.81, 4.6, 6.0, 7.0], "bonds_at_the_saddle": "C–O 1.76 Å", "log10_prefactor": 13.2}, {"step": "CO* → CO(g)", "values": "as above"}], "NO*": [{"step": "NO* → N* + O*", "values": "as above"}, {"step": "NO* → NO(g)", "rev-vdW-DF2": [3.55, 3.55, -20.4, -13.9, -9.4], "r²SCAN+rVV10": [3.61, 3.61, -21.1, -14.5, -9.9], "optB88-vdW": [3.48, 3.48, -19.7, -13.3, -8.9], "RPBE": [2.7, 2.7, -11.4, -6.4, -3.0], "log10_prefactor": 17.3}]}, "the_precursor_alone": {"about": "One dose and purge of the precursor on the clean face at 400 °C, in rev-vdW-DF2's simulation.", "gases_given_off_less_taken_up_per_nm2": {"CO(g)": 5.7, "H2(g)": 5.6, "MoCp(CO)2(NO)(g)": -2.4, "N2(g)": 0.95, "HCN(g)": 0.46, "CpH(g)": 0.023}, "left_on_each_nm2": {"C2*": 5.2, "O*": 1.4, "Mo*": 0.97}, "one_of_its_routes": "MoCp(CO)2(NO)(g) → Mo(s) + 3 CO(g) + 5/2 H2(g) + 1/2 N2(g) + 2 C2*", "steps": [{"step": "MoCp(CO)2(NO)(g) → MoCp(CO)2(NO)*", "values": "as above"}, {"step": "MoCp(CO)2(NO)* → MoCp(CO)(NO)* + CO*", "values": "as above"}, {"step": "MoCp(CO)(NO)* → MoCp(NO)* + CO*", "values": "as above"}, {"step": "MoCp(NO)* → Mo(Cp)* + NO*", "values": "as above"}, {"step": "Mo(Cp)* → Mo(cyclo[CCHCHCHCH])* + H*", "values": "as above"}, {"step": "Mo(cyclo[CCHCHCHCH])* → Mo* + cyclo[CCHCHCHCH]*", "values": "as above"}, {"step": "cyclo[CCHCHCHCH]* → cyclo[CCCHCHCH]* + H*", "values": "as above"}, {"step": "cyclo[CCCHCHCH]* → CHCHCHCC*", "values": "as above"}, {"step": "CHCHCHCC* → CCHCHCC* + H*", "values": "as above"}, {"step": "CCHCHCC* → CHCC* + CHC*", "values": "as above"}, {"step": "CHCC* → CCC* + H*", "values": "as above"}, {"step": "CCC* → C2* + C*", "values": "as above"}, {"step": "CHC* → C2* + H*", "values": "as above"}, {"step": "NO* → N* + O*", "values": "as above"}, {"step": "C* + O* → CO*", "values": "as above"}, {"step": "CO* → CO(g)", "times": "3", "values": "as above"}, {"step": "2 H* → H2*", "times": "5/2", "values": "as above"}, {"step": "H2* → H2(g)", "times": "5/2", "values": "as above"}, {"step": "2 N* → N2*", "times": "1/2", "values": "as above"}, {"step": "N2* → N2(g)", "times": "1/2", "values": "as above"}, {"step": "Mo* → Mo(s)", "values": "as above"}]}, "by_thermodynamics": {"about": "Each reactant's most favourable overall reaction by itself or with the film, whatever its rate, among the calculated solids and this network's gases, by rev-vdW-DF2's free energy at 300 °C.", "MoCp(CO)2(NO)": {"reaction": "33/2 Mo(s) + MoCp(CO)2(NO)(g) → 7 Mo2C(s) + Mo2N(s) + 3/2 MoO2(s) + 5/2 H2(g)", "electronic energy, and free energy at 200, 300 and 400 °C with each gas at 1 bar, in eV": {"rev-vdW-DF2": [-10.91, -11.78, -11.79, -11.84], "r²SCAN+rVV10": [-10.81, -11.68, -11.7, -11.74], "optB88-vdW": [-10.86, -11.73, -11.75, -11.79], "RPBE": [-6.62, -7.49, -7.5, -7.54]}, "agreement": "The functionals agree on the sign at 300 °C, where they differ by up to 4.29 eV, or 40% of its mean size."}, "H2O": {"reaction": "1/2 Mo(s) + H2O(g) → 1/2 MoO2(s) + H2(g)", "electronic energy, and free energy at 200, 300 and 400 °C with each gas at 1 bar, in eV": {"rev-vdW-DF2": [-0.71, -0.67, -0.63, -0.59], "r²SCAN+rVV10": [-0.76, -0.72, -0.67, -0.63], "optB88-vdW": [-0.9, -0.86, -0.81, -0.77], "RPBE": [-0.23, -0.19, -0.15, -0.11]}, "agreement": "The functionals agree on the sign at 300 °C, where they differ by up to 0.66 eV, or 117% of its mean size."}}, "decomposition_in_the_gas": {"method": "Single points in Gaussian bases in our DFT code, on PBE0-D3(BJ) structures, for the single steps that a search with the learned potential OrbMol-v2 found likeliest. Saddles have transition-state theory's rates, and bonds that break without one a ceiling, from rejoining at every collision. The rates are for 10 Pa of the vapour in 100 Pa of N2, and are forward ones alone, so less is lost where the products rejoin. Surfaces, chains and routes of several steps aren't counted, and can be far faster. Against 5 measured rates of silanes' and aluminium alkyls' eliminations at high pressure, the rates were off by a mean factor of 18.1 in ωB97M-V, 19.8 in PBE0-D3(BJ) and 86.0 in r²SCAN-D4. As free-energy barriers, in ωB97M-V, 8 differences between them of over 0.2 eV (0.68 on average) were 29% off, and 100% had the right sign. So ωB97M-V missed our pass mark (tenfold, with differences under 50% off and 85% right in sign). No transition metal's rate was checked, nor the slowing at low pressure. These rates aren't in the simulation.", "MoCp(CO)2(NO)": {"fastest_at_400_°C": "MoCp(CO)2(NO) → MoCp(CO)(NO) + CO", "log10 of a ceiling on the calculated channels' forward rate per second at 200, 300 and 400 °C": {"ωB97M-V": [-3.8, 0.0, 2.7], "PBE0-D3(BJ)": [-7.1, -2.7, 0.4], "r²SCAN-D4": [-8.1, -3.5, -0.3], "ωB97M(2)": [-5.1, -1.0, 1.8], "CCSD(T)": [-4.5, -0.5, 2.2]}}, "H2O": {"fastest_at_400_°C": "H2O → OH + H", "log10 of a ceiling on the calculated channels' forward rate per second at 200, 300 and 400 °C": {"ωB97M-V": [-45.4, -36.0, -29.4], "PBE0-D3(BJ)": [-44.1, -35.0, -28.5], "r²SCAN-D4": [-44.1, -34.9, -28.5], "ωB97M(2)": [-45.7, -36.3, -29.6], "CCSD(T)": [-45.7, -36.3, -29.6]}}}}, "simulated_growth": {"about": "Simulated every 25 °C. Growth is the metal's atoms a nm² in the last cycle, and counts from 0.15. It's unlimited, as in chemical vapour deposition, if it's over 30 or if a dose of the precursor by itself still deposits over a quarter as much after 200 to 1,900 s of it, on the shared steps, which lack any traps or routes that this cycle's add. That deposit may then still be changing, by tenfold or more. What one reactant deposits otherwise is named at about that share, and etching is a net loss of the metal. Such rates assume an endless supply of gas. Self-limited growth needn't be saturated, since the cycle may clear the residues that stop a reactant by itself. A window is where growth is self-limited, the metal's share of the deposit is within 9 at.% of the film's, the precursor doesn't go on depositing with its residues, and no foreign solid is named. One is named only if it's favoured at the end of every dose (in unlimited growth, of the precursor's), among the elements and the incomplete set of compounds, nearly all binary, that were calculated. The face also has to hold over one atom a nm² of each of its foreign elements, even if only in whole ligands, so a solid may be favoured within a window too. Of several, the one that gains most for each of its atoms is named, though another may be more stable. All four functionals put every checked deposition from a halide, a carbonyl or RuO4 too far uphill, by about half of its enthalpy's mean size, so a lack of growth, or etching, may be false even where they agree.", "doubt": "As the precursor lands, a ligand already lets go of much of its hold on the metal, so its binding includes that, and its first barriers aren't those of the whole molecule. Whether a search finds such a form is partly chance, and can make similar precursors' binding differ by over 2 eV. The precursor's carbon has no sink in the model's main runs, so any that stays shuts the face, and limits the growth by assumption. A lack of deposition by the precursor alone, or a window's upper end, is therefore no sign that it's stable. In the other limit, if its carbon can also become graphite with no barrier, which may be too easy, the precursor alone first goes on depositing at 300 °C in rev-vdW-DF2. Only bare C atoms and chains become graphite, so any other fragments can jam the face, and delay that by over 100 K. Near or below the simulated amounts of N* and O*, DFT's layers rebuild the face or react, so their saturation is unsure, and a real face may go on reacting. Whether rev-vdW-DF2 has a window rests on which adsorbates are assumed to crowd each other.", "rev-vdW-DF2": {"outcomes": {"50 °C": "no growth of Mo, with solid MoO2 favoured", "75 to 175 °C": "no growth of Mo, with solid C favoured", "200 to 300 °C": "self-limited growth, with solid MoO2 favoured", "325 to 650 °C": "self-limited growth"}, "°C": [100, 150, 200, 250, 300, 350, 400], "Mo in a cycle": [0, 0, 0.86, 2.5, 4.7, 5.3, 5.5], "Mo from the precursor alone, with no sink for its carbon": [0, 0, 0.0085, 0.009, 0, 0, 0], "Mo from the precursor alone, if its residues can form solids, and its carbon graphite, with no barrier": [0, 0, 0.024, 0, 0.17, 1.3, 2.0], "earlier_cycles_that_did_grow_where_the_last_doesn't,_if_ten_or_more": {"175 °C": 12}, "C left in broken ligands by its first dose": [1.1, 5.2, 7.1, 7.9, 8.4, 10, 10], "at_175_°C_where_the_cycles_give_no_growth": {"left_on_each_nm2": {"O*": 23, "N*": 5.5, "CHCC*": 2.5, "CCO*": 0.25}}}, "r²SCAN+rVV10": {"outcomes": {"50 °C": "no growth of Mo, with solid MoC favoured", "75 to 200 °C": "no growth of Mo, with solid C favoured", "225 to 350 °C": "self-limited growth, with solid MoO2 favoured", "375 to 650 °C": "self-limited growth"}, "°C": [100, 150, 200, 250, 300, 350, 400], "Mo in a cycle": [0, 0, 0.027, 1.6, 3.5, 5.3, 5.7], "Mo from the precursor alone, with no sink for its carbon": [0.013, 0, 0, 0, 0, 0, 0], "Mo from the precursor alone, if its residues can form solids, and its carbon graphite, with no barrier": [0.013, 0, 0.025, 0.01, 0.014, 7.9, 46], "earlier_cycles_that_did_grow_where_the_last_doesn't,_if_ten_or_more": {"200 °C": 10}, "C left in broken ligands by its first dose": [0.3, 3.6, 5.0, 8.2, 7.8, 8.5, 9.7], "at_200_°C_where_the_cycles_give_no_growth": {"left_on_each_nm2": {"O*": 23, "CHCC*": 4.4, "N*": 2.0, "H*": 0.32}}}, "optB88-vdW": {"outcomes": {"50 to 175 °C": "no growth of Mo, with solid C favoured", "200 to 325 °C": "self-limited growth, with solid MoO2 favoured", "350 to 650 °C": "self-limited growth"}, "°C": [100, 150, 200, 250, 300, 350, 400], "Mo in a cycle": [0, 0.019, 0.6, 1.9, 5.5, 6.1, 6.3], "Mo from the precursor alone, with no sink for its carbon": [0.012, 0, 0.013, 0, 0, 0, 0], "Mo from the precursor alone, if its residues can form solids, and its carbon graphite, with no barrier": [0.013, 0, 0.04, 0.35, 5.1, 37, 180], "earlier_cycles_that_did_grow_where_the_last_doesn't,_if_ten_or_more": {"175 °C": 24}, "C left in broken ligands by its first dose": [0.48, 5.0, 6.2, 7.7, 8.3, 9.1, 9.1], "at_175_°C_where_the_cycles_give_no_growth": {"left_on_each_nm2": {"O*": 23, "N*": 9.4, "CHCC*": 0.82, "CN*": 0.31}, "most_limiting_step": "2 N* → N2*, in the dose and purge of MoCp(CO)2(NO). Its barrier on the bare face is 1.94 eV. Made ten times faster both ways, it raises the growth a few cycles later from 0.12 to 0.31, the most of 22 tried that pile up no residue. Over the last 20 of 200 more cycles the mean growth is 0.33 with that haste, and 0.12 without."}}, "RPBE": {"outcomes": {"50 to 150 °C": "no growth of Mo, with solid C favoured", "175 °C": "self-limited growth, with solid C favoured", "200 °C": "self-limited growth, with solid Mo2C favoured", "225 °C": "self-limited growth, with solid MoO2 favoured", "250 to 650 °C": "self-limited growth"}, "°C": [100, 150, 200, 250, 300, 350, 400], "Mo in a cycle": [0.012, 0.068, 0.85, 2.4, 3.1, 3.6, 4.0], "Mo from the precursor alone, with no sink for its carbon": [0.0064, 0, 0, 0, 0, 0, 0.023], "Mo from the precursor alone, if its residues can form solids, and its carbon graphite, with no barrier": [0.0074, 0.015, 0.01, 0, 0, 0, 0.23], "C left in broken ligands by its first dose": [0.04, 2.2, 8.6, 7.8, 7.8, 8.2, 8.5], "at_150_°C_where_the_cycles_give_no_growth": {"left_on_each_nm2": {"O*": 12, "N*": 2.3, "C2*": 1.8, "C*": 1.7}, "most_limiting_step": "None was confirmed. Making HCN* → HCN(g) ten times faster both ways raises the growth a few cycles later from 0.068 to 0.1, the most of 7 tried that pile up no residue, but that gain fades. Over the last 20 of 200 more cycles the mean growth is 0.083 with that haste, and 0.067 without. No other step was followed so long."}}, "rev-vdW-DF2, if every adsorbate crowds every other": {"50 to 275 °C": "no growth of Mo, with solid C favoured", "300 to 650 °C": "no growth of Mo, with solid MoO2 favoured"}}, "one_simulated_cycle": {"about": "Cycle 5 of rev-vdW-DF2's simulation at 375 °C, on each nm². Only the largest amounts are given.", "doses": [{"dose": "MoCp(CO)2(NO)", "gases_given_off_less_taken_up": {"CO(g)": 20, "H2(g)": 13, "MoCp(CO)2(NO)(g)": -5.4, "CO2(g)": 5.0, "N2(g)": 2.2, "HCN(g)": 1.0, "CpH(g)": 0.047}, "left_after_its_purge": {"O*": 9.6, "C2*": 5.8, "Mo*": 0.84}}, {"dose": "H2O", "gases_given_off_less_taken_up": {"H2O(g)": -37, "H2(g)": 37, "CO2(g)": 12, "CO(g)": 0.01}, "left_after_its_purge": {"O*": 23, "Mo*": 0.84}}]}, "simulated_window_up_to_400_°C": {"rev-vdW-DF2": "325 to 400 °C", "r²SCAN+rVV10": "375 to 400 °C", "optB88-vdW": "350 to 400 °C", "RPBE": "250 to 400 °C", "agreement": "All have one, and share 375 to 400 °C.", "rev-vdW-DF2, if every adsorbate crowds every other": "none", "what the precursor's own deposition leaves of each window if its carbon can also become graphite with no barrier": {"rev-vdW-DF2": "325 to 350 °C", "r²SCAN+rVV10": "none", "optB88-vdW": "none", "RPBE": "250 to 400 °C"}, "caveat": "Within rev-vdW-DF2's window, a long dose of the precursor by itself favours solid MoC. It might go on decomposing on that solid, which the model can't show, so a real window may end far lower.", "solids_within_a_cycle": "At 375 °C rev-vdW-DF2 favours solid C after MoCp(CO)2(NO), by 0.70 eV an atom; and MoO2 after H2O, by 0.63 eV an atom. The model keeps such atoms on top, for another dose to remove, so a real film may be less pure, or that solid.", "self-limited growth, without the window's other conditions": {"rev-vdW-DF2": "200 to 400 °C", "r²SCAN+rVV10": "225 to 400 °C", "optB88-vdW": "200 to 400 °C", "RPBE": "175 to 400 °C"}}}